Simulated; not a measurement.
{"formula": "CsHgBr3", "space_group": "Pm-3m", "property": "optical response and colour of a metal", "method": {"name": "r²SCAN+rVV10", "program": "dft", "known_error": "In our tests on 21 metals, its reflectance near 633 nm missed the measured one by 4 percentage points in the median, but by 19 to 28 in copper, TiN and AuAl₂, and in an earlier test by 38 in VN."}, "notes": ["The spectrum is that of independent particles, without local fields or spin–orbit coupling. The free electrons' damping isn't calculated, but taken as 0.1 eV. The transitions between bands are smeared by 0.1 eV, and their lifetimes, which would smooth peaks and dips, are left out.", "A reflectance is a flat surface's at normal incidence, and the colour is that of its mirror reflection in daylight. They and ε are means over polarisations. The film is free-standing and has that mean ε, and the sunlight is AM1.5G. The sphere is far smaller than the wavelength, and a value for a range is a mean over photon energy.", "The lowest plasmon is taken as the first energy at which ε₁ rises through zero with an ε₂ under 2, or under 5 if that zero is sharp. The strongest peak of energy loss can lie far higher.", "The remaining notes are on the crystal's structure and ground state.", "A real form can lie above another if it is made at high pressure or temperature. DFT can also misrank two forms, as r²SCAN puts rutile above anatase, and hcp Co above bcc."], "structure": {"cell": {"a": 5.55}, "sites": [["Cs", "1a", 0, 0, 0], ["Hg", "1b", 0.5, 0.5, 0.5], ["Br", "3c", 0, 0.5, 0.5]], "relaxed_in": "r²SCAN+rVV10", "starting_structure": "a calculated one from the Materials Project"}, "values": {"unscreened_plasma_energy_of_free_electrons_eV": 1.4, "lowest_plasmon_eV": 0.6, "interband_onset_eV": 1.11, "width_of_clear_window_above_plasmon_eV": 0.52, "reflectance_percent": {"450 nm": 17, "550 nm": 15, "633 nm": 15, "650 nm": 15}, "permittivity_at_633_nm": {"ε1": 4.6, "ε2": 1.5}, "interband_ε2": {"0.5 eV": 0.02, "0.75 eV": 0.07, "1 eV": 0.27, "1.25 eV": 1.5, "1.5 eV": 1.5, "2 eV": 1.5, "3 eV": 2.2, "5 eV": 1.7}, "colour_CIELAB": {"L*": 46, "a*": 0, "b*": -3, "C*": 3}, "sunlight_absorbed_by_an_opaque_piece_percent": 84, "daylight_through_a_10_nm_film_percent": 81, "absorption_of_a_small_sphere_in_water_um2_per_um3": {"400 to 700 nm": 6.1, "700 to 1350 nm": 3.0}, "mean_interband_ε2_from_800_to_2500_nm": 0.71}, "ground_state": {"method": "r²SCAN+rVV10", "program": "dft", "energy_above_hull_meV_per_atom": 15, "magnetic_order": "none"}, "notes_on_the_results": {"notes": ["With the transitions between bands, the lowest plasmon lies at 0.60 eV, where the mean ε₁ rises through zero and ε₂, with the free electrons' part, is 0.91.", "Up to 8 eV, the mean ε₂ of the transitions between bands has local peaks of 5.5 at 3.8 eV and 4.5 at 7.7 eV. It first reaches 1 at 1.11 eV. It stays under 1 from the plasmon up to 1.11 eV, which is a clear window of 0.52 eV.", "Between 0.5 and 5 eV, a small sphere of it in water absorbs with its most prominent peak at 4.04 eV, where its cross-section for each volume is 44 μm² per μm³ and ε is 1.3 + 3.8i. The sphere's plasmon needs ε₁ near −3.5 and a small ε₂.", "The remaining notes are on the crystal's structure and ground state.", "The crystal lies 15 meV per atom above another structure of this formula, one from the Materials Project in space group C2/c."]}, "run_times": {"this_property": ["r²SCAN+rVV10 single point with independent-particle optics (5 atoms, 500 k-points, 72 bands, k·p interpolation between the k-points): 32 s on 4 vCPUs (AMD EPYC)."]}}